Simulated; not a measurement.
{"formula": "Pb8Zn(BO3)6", "space_group": "R-3", "property": "elastic stiffness", "method": {"name": "r²SCAN, from the stresses under strains of about 1% with the atoms relaxed, at 0 K", "program": "dft", "known_error": "In our tests of r²SCAN on semiconductors and insulators without moments, the bulk modulus was typically 6% from the measured one (167 crystals), and the shear modulus 4%, mostly too high (57)."}, "notes": ["The constants are the independent ones, in Voigt's notation, with x along a and y in the plane of a and b.", "The first three moduli are a polycrystal's, as Hill's means of Reuss's and Voigt's bounds, and they give the sound speeds and the Debye temperature. The hydrostatic bulk modulus is a single crystal's, in the limit of zero pressure. The minimum conductivity is Cahill's estimate of what vibrations alone would carry in the same solid fully disordered, at high temperature, and isn't the crystal's.", "An elastically stable crystal can still have unstable vibrations.", "The values leave out spin–orbit coupling.", "The remaining notes are on the crystal's structure and ground state.", "The gap in r²SCAN is typically 20 to 30% too narrow, by our tests.", "With spin–orbit coupling a gap in r²SCAN is usually too narrow, so it needn't be nearer the real one than the gap without."], "caution": "Some of these results are doubtful; see the notes after them.", "values": {"bulk_modulus_GPa": 47.6, "shear_modulus_GPa": 13.0, "young_modulus_GPa": 35.8, "poisson_ratio": 0.37, "elastically_stable": true, "elastic_constants_GPa": {"C11": 75.7, "C12": 31.7, "C13": 37.8, "C33": 62.3, "C44": 8.9, "C14": 5.1, "C15": 2.6}, "density_g_per_cm3": 7.11, "hydrostatic_bulk_modulus_GPa": 47.6, "bulk_modulus_bounds_GPa": [47.6, 47.6], "shear_modulus_bounds_GPa": [11.0, 15.1], "universal_anisotropy_index": 1.8, "bulk_over_shear_modulus": 3.65, "young_moduli_along_x_y_z_GPa": [45.9, 45.9, 35.7], "linear_compressibilities_along_x_y_z_per_TPa": [6.39, 6.39, 8.3], "longitudinal_sound_speed_km_per_s": 3.02, "transverse_sound_speed_km_per_s": 1.35, "mean_sound_speed_km_per_s": 1.53, "debye_temperature_K": 186, "minimum_lattice_thermal_conductivity_W_per_m_K": 0.53}, "structure": {"cell": {"a": 9.59, "c": 18.251}, "sites": [["Pb", "6c", 0, 0, 0.1907], ["Pb", "18f", 0.0333, 0.2695, 0.5853], ["Zn", "3a", 0, 0, 0], ["B", "18f", 0.0183, 0.6034, 0.5724], ["O", "18f", 0.0081, 0.3999, 0.129], ["O", "18f", 0.03, 0.187, 0.072], ["O", "18f", 0.0663, 0.5596, 0.4138]], "relaxed_in": "r²SCAN", "starting_structure": "a calculated one from the Materials Cloud three-dimensional crystals database, as copied in the data set Massive Atomic Diversity"}, "ground_state": {"method": "r²SCAN", "program": "dft", "energy_above_hull_meV_per_atom": 6, "magnetic_order": "none"}, "notes_on_the_results": {"notes": ["The crystal is so anisotropic that its polycrystal's shear modulus, and what follows from that, is only a rough guide."]}, "run_times": {"this_property": ["r²SCAN relaxation in a fixed cell for the elastic constants, 5 runs (33 atoms, 50 k-points): from 20 s (4 steps) to 53 s (6 steps) on 16 vCPUs (AMD EPYC), summing to 3.6 min."]}}